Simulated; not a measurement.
{"formula": "BaZnFe6O11", "space_group": "R-3m", "property": "relaxed structure and formation energy", "method": {"name": "r²SCAN+U (U = 2.5 eV on Fe)", "program": "dft", "known_error": "On oxides and halides with a U in our tests, it missed measured formation enthalpies by 0.03 eV per atom and volumes by 1% on average. Its competing phases and elements may have used any of our builds. Put on one zero, their energies agreed within 0.13 meV per atom in nine of ten, but about one magnetic run in fifty ended in another state."}, "notes": ["The hull is built from a list of measured and predicted phases of these elements, in the same method. Most of those were relaxed by a learned potential and then loosely by DFT, which in a few left the potential's cell as it was.", "The energies of the metals with a U, and of O₂, F₂ and Cl₂, each have a shift that is fitted to measured formation enthalpies.", "A label such as Fe1 counts that element's sites, in the structure's order.", "The formation energy is relative to bcc Ba, hcp Zn, Fe's fitted energy and O₂'s fitted energy.", "In our tests on oxides, the gap in r²SCAN with a U missed measured ones by 0.5 eV on average, and was about as often too wide as too narrow.", "r²SCAN+U can choose the wrong magnetic order, or give one to a crystal that really has none."], "structure": {"cell": {"a": 5.887, "c": 43.657}, "sites": [["Ba", "6c", 0, 0, 0.2008], ["Zn", "6c", 0, 0, 0.3477], ["Fe", "3a", 0, 0, 0], ["Fe", "3b", 0, 0, 0.5], ["Fe", "6c", 0, 0, 0.124], ["Fe", "6c", 0, 0, 0.4339], ["Fe", "18h", 0.1639, 0.8361, 0.7232], ["O", "6c", 0, 0, 0.0814], ["O", "6c", 0, 0, 0.302], ["O", "18h", 0.153, 0.847, 0.0293], ["O", "18h", 0.158, 0.842, 0.5287], ["O", "18h", 0.1631, 0.8369, 0.2513]], "relaxed_in": "r²SCAN+U (U = 2.5 eV on Fe)", "before_relaxation": {"source": "a calculated one from the Materials Project", "space_group": "Cm", "cell": {"a": 10.213, "b": 5.894, "c": 14.955, "beta": 102.8}, "sites": [["Ba", "2a", 0, 0, 0], ["Ba", "2a", 0.4021, 0, 0.2093], ["Zn", "2a", 0.5442, 0, 0.6466], ["Zn", "2a", 0.8513, 0, 0.5609], ["Fe", "2a", 0.0762, 0, 0.2364], ["Fe", "2a", 0.0871, 0, 0.7729], ["Fe", "2a", 0.1929, 0, 0.6034], ["Fe", "2a", 0.3132, 0, 0.4351], ["Fe", "2a", 0.3223, 0, 0.9735], ["Fe", "2a", 0.6347, 0, 0.9052], ["Fe", "2a", 0.7002, 0, 0.1052], ["Fe", "2a", 0.7676, 0, 0.3056], ["Fe", "4b", 0.0594, 0.2522, 0.4358], ["Fe", "4b", 0.3402, 0.2531, 0.7727], ["O", "2a", 0.0149, 0, 0.5099], ["O", "2a", 0.1257, 0, 0.3674], ["O", "2a", 0.2766, 0, 0.8435], ["O", "2a", 0.3785, 0, 0.6957], ["O", "2a", 0.4953, 0, 0.5055], ["O", "2a", 0.5134, 0, 0.0158], ["O", "2a", 0.612, 0, 0.3635], ["O", "2a", 0.7895, 0, 0.8455], ["O", "2a", 0.8864, 0, 0.192], ["O", "2a", 0.9002, 0, 0.7003], ["O", "4b", 0.035, 0.2376, 0.8506], ["O", "4b", 0.1451, 0.2245, 0.6919], ["O", "4b", 0.1509, 0.2645, 0.1937], ["O", "4b", 0.24, 0.2324, 0.5166], ["O", "4b", 0.2504, 0.2662, 0.0168], ["O", "4b", 0.3763, 0.2442, 0.3593]]}}, "values": {"formation_energy_eV_per_atom": -1.873, "energy_above_hull_meV_per_atom": 10, "band_gap_eV": 1.72, "gap_is_direct": false, "least_direct_gap_eV": 2.15, "density_g_per_cm3": 5.43, "volume_Å3_per_atom": 11.49, "magnetic_order": "ferrimagnetic", "kind_of_order_is_decided_in_this_method": true, "net_moment_μB_per_formula_unit": 10.0, "dimensions_of_bonding": 3, "is_polar": false, "nearest_neighbours_Å": {"Fe–O": 1.86, "Zn–O": 1.95, "Ba–O": 2.76}, "neighbours": {"Ba": "12 O (3 at 2.76, 6 at 2.95 and 3 at 3.27 Å) [BaO₁₂ anticuboctahedron]", "Zn": "4 O (3 at 1.95 and 1 at 1.99 Å) [ZnO₄ tetrahedron]", "Fe1, Fe2 and Fe5": "6 O at 2.00 to 2.04 Å [FeO₆ octahedron, angles 83 to 96°]", "Fe3": "4 O (1 at 1.86 and 3 at 1.89 Å) [FeO₄ tetrahedron]", "Fe4": "6 O (3 at 1.91 and 3 at 2.30 Å) [FeO₆ octahedron, uneven bonds, angles 75 to 103°]", "O1": "4 Fe (1 at 1.86 and 3 at 2.04 Å)", "O2 and O3": "1 Zn at 1.95 to 1.99 Å and 3 Fe at 2.00 to 2.03 Å", "O4": "3 Fe (1 at 1.89, 1 at 2.04 and 1 at 2.30 Å, the nearest two 161° apart) and 3 Ba (2 at 2.95 and 1 at 3.27 Å)", "O5": "3 Fe (1 at 1.91 and 2 at 2.01 Å) and 1 Ba at 2.76 Å"}, "shortest_distances_of_other_pairs_Å": {"Fe–Fe": 2.89, "Ba–Fe": 3.35, "Zn–Fe": 3.46, "Zn–Zn": 3.62}, "lowest_mixture_of_other_formulas": [{"formula": "BaFe4O7", "space_group": "P6_3/m", "share_of_atoms": 0.632, "formation_energy_eV_per_atom": -1.986, "structure_is_from": "the Materials Project"}, {"formula": "ZnFe2O4", "space_group": "Fd-3m", "share_of_atoms": 0.368, "formation_energy_eV_per_atom": -1.705, "structure_is_from": "the Materials Project"}], "energy_above_that_mixture_meV_per_atom": 10}, "measured": ["Measured: density 5.46 g/cm³ (Y-type hexaferrite (Zn2Y), single crystal).", "Measured: density 5.46 g/cm³ (Y-type hexaferrite, X-ray density).", "Measured: density 5.41 g/cm³ (Y-type hexagonal ferrite, X-ray density).", "Measured: saturation moment per atom 0.484 μB (Y-type, 0 K)."], "notes_on_the_results": {"notes": ["DFT reaches this structure both by itself and after a learned potential has taken the relaxation's first steps. No distortion of lower symmetry was looked for, except any that an order of spins or orbitals brings, so the crystal may be unstable against one.", "The crystal's relaxation began in space group Cm with 38 atoms in the primitive cell, and ended within 0.03 Å of the higher symmetry of space group R-3m.", "Through its 12 O, Ba shares faces with 3 Ba and 7 Fe, edges with 6 Fe, and corners with 6 Ba and 3 Fe. Through its 4 O, Zn shares corners with 12 Fe. Through its 4 to 6 O, each Fe shares faces with 0 to 6 Ba and 0 to 2 Fe, edges with 0 to 3 Ba and 0 to 6 Fe, and corners with 0 to 3 Ba, 0 to 6 Zn and 0 to 9 Fe (Fe–O–Fe 116 to 161°).", "No other structure of this formula was found to lie lower.", "Occupations of the d shells' natural orbitals, out of 1 for each spin, with U = 2.5 eV on Fe: Fe3, majority 1.00 × 2, 0.99 × 3 and minority 0.23 × 3, 0.14 × 2; Fe5, majority 1.00 × 3, 0.99 × 2 and minority 0.28, 0.27, 0.10, 0.08 × 2; Fe1, majority 1.00 × 3, 0.99 × 2 and minority 0.27 × 2, 0.08 × 3; Fe4, majority 1.00 × 2, 0.99 × 3 and minority 0.25 × 2, 0.12 × 3. Other sites are left out.", "The band gap runs from the top of the valence bands at Γ in the majority spin to the bottom of the conduction bands at Γ in the other. The least direct gap within one spin lies at Γ."]}, "run_times": {"relaxation_and_ground_state": ["The learned potential PET-OMat, first guess at the structure, which DFT may not use (38 atoms): 14 s on 4 vCPUs (AMD EPYC).", "r²SCAN+U single point, 2 runs (38 atoms, 24 k-points, spin-polarised): 18 to 28 s each on 16 vCPUs (AMD EPYC).", "r²SCAN+U single point (38 atoms, 24 k-points, spin-polarised): 2.1 min on 4 vCPUs (AMD EPYC).", "r²SCAN+U relaxation, 2 runs (38 atoms, 24 k-points, spin-polarised): 2.8 min (8 steps) and 3.6 min (6 steps) on 4 vCPUs.", "r²SCAN+U relaxation (38 atoms, 98 k-points, spin-polarised, 2 steps): 6 s on one H100 GPU.", "r²SCAN+U single point (38 atoms, 24 k-points, light settings): 52 s on 4 vCPUs (Intel Xeon).", "r²SCAN+U single point, 82 runs (spin-polarised, light settings): from 8 s to 55 s (both of those: 38 atoms, 24 k-points) on 16 vCPUs, summing to 31 min.", "r²SCAN+U relaxation, 4 runs (38 atoms, spin-polarised): from 62 s (96 k-points, 2 steps) to 2.0 min (24 k-points, 9 steps) on 16 vCPUs, summing to 6.0 min.", "r²SCAN+U single point with band energies, 2 runs (38 atoms, 96 k-points, spin-polarised): 51 s (bands at 5 k-points) and 1.7 min (bands at 66 k-points) on 16 vCPUs (AMD EPYC).", "Together these used 11 vCPU-hours and 6 s of an H100."]}}